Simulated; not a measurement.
{"material": "amorphous SiO₂/largely crystalline HfO₂ with an oxide layer of Te, at 10.9×10¹⁴ cations/cm²", "family": "thinner and thicker dipole layers between amorphous silica and largely crystalline hafnia", "design": {"dopant": "Te", "codopant": null, "share": 50, "cations": 12}, "added_cations_1e14_per_cm2": {"Te": 10.88}, "method": "Learned potentials made this structure. NEP89 quenched the two films, and PET-MAD relaxed them, and then, with every mass set to 25 u, melted the middle of the stack at 5000 K, held it at 3200 K for 4.5 ps, cooled it to 1400 K in 9 ps and then to 100 K, and relaxed it. r²SCAN at 500 eV (PAW, Γ point, dipole correction) then relaxed it for up to 12 steps, towards 0.12 eV/Å. Atoms tagged 0 stayed where the potentials put them, and those tagged 2 moved as one body. The undoped stacks' and crystalline oxides' values were calculated beforehand in the DFT code, with the same PAW files. A threshold shift is the vacuum step of a blank, which is the same stack with a layer of HfO₂, less this stack's. The blank's layer has as many cations as this one. What HSE06 adds to the blank is taken from a blank with eight. No cell was tested for whether bonds still join the silica to the hafnia.", "check_against_measurements": "At this dose the method failed its check. With La, Al and Y, mean shifts from the blank were 0.37 V off, where predicting no shift gives 0.29, though the three came out in the measured order. From the stack with no layer, which wasn't the check's zero, they were 0.20 V off. The measured values were interpolated or scaled from other doses, and the other elements and quantities are unchecked at this one. No measured shift was compared for Te.", "limits": "There is no silicon channel, gate metal or fixed charge, and the layer was put at the interface by hand. The potentials have no explicit long-range electrostatics. PET-MAD's energies favour large dipoles more than r²SCAN's do, so it probably exaggerates differences between layers. The slab's free faces can set its gap. The melt's height is fixed by an assumed volume for each oxide, which the added thickness mostly repeats.", "note": "This is one small glass. Its step scatters from glass to glass by 0.6 to 1.2 V, depending on the layer, so only the mean of many is a prediction. A state's shares are as the DFT code divides it among the atoms, and another division would give other shares.", "zero_of_the_shifts": "The blank only adds HfO₂ to HfO₂, which should shift nothing, yet its vacuum step lies 0.41 ± 0.05 V from that of the stack with no layer, for an unknown cause. So the zero of these shifts is unsure by about that much, and those from the blank were mostly more negative than the measured ones.", "threshold_shift_of_all_cells_V": {"mean": -0.941, "standard_error": 0.08, "cells": 128, "mean_from_the_stack_with_no_layer": -0.531}, "r2SCAN": {"vacuum_step_hafnia_less_silica_eV": -0.64, "slab_gap_eV": 2.934, "highest_filled_state_shares": {"O": 0.94, "Si": 0.0, "Hf": 0.05, "Te": 0.01}, "lowest_empty_state_shares": {"O": 0.43, "Si": 0.02, "Hf": 0.03, "Te": 0.52}, "threshold_shift_V": -0.812, "largest_force_left_eV_per_angstrom": 0.087, "dopants": {"Te": {"effective_coordination_number": 3.16, "oxygen_bond_angstrom": 1.921, "share_of_its_oxygens_on_Si": 0.19, "share_of_its_oxygens_on_Hf": 0.39}}, "Si_O_Si_bridges": 45, "oxygens_on_one_Si": 6, "O_O_bonds": 0}, "structure_from_the_learned_potentials": {"cell_angstrom": [10.5, 10.5, 32.0], "elements": "O Si O Si O O Si Si O Si O Si O O O O Si O O O O Si Si O O O Si O O O O O Si O O O O Si O O O O Si O O Si Si Si O O O Si O O Si O O O O O O Si Si O O O O O Si Si Si Si O O O O O Hf O Hf O Hf O O O O Hf O O O Hf O O O Hf Hf O O O O O Hf O O O Hf O O O O O Hf Hf Hf Hf Hf Hf O O Hf O O O O Hf Hf O Hf O O Hf O Hf O O O O Hf Hf Hf O O O O Te Te O Te O O O O Te Te O Te O O Te O O Te O Te O O O O O O O Te O O Te O O Te O O", "tags": "110001111000001110101000011001101010100010010100000011001001111111111100121211121111221212211211111221221222122112122122212212122222111122121211111111111111111111111111111111111111", "positions_angstrom": [[2.348, 9.071, 13.423], [7.151, 2.2, 11.346], [5.775, 4.204, 5.646], [0.482, 7.724, 6.289], [7.397, 4.171, 7.656], [3.091, 3.855, 10.053], [5.447, 0.008, 10.902], [3.587, 8.649, 12.417], [7.23, 3.551, 12.268], [7.151, 4.893, 6.209], [1.87, 5.605, 8.525], [2.647, 4.184, 8.535], [4.549, 8.046, 6.547], [10.038, 4.964, 7.521], [7.176, 2.572, 9.77], [7.337, 5.269, 10.384], [6.364, 6.472, 9.903], [0.224, 9.252, 5.745], [7.452, 7.695, 9.879], [6.677, 8.81, 7.66], [5.722, 1.463, 11.558], [1.114, 0.074, 6.198], [10.056, 5.0, 5.89], [2.691, 8.866, 8.45], [0.391, 0.531, 7.566], [1.451, 5.236, 11.66], [2.004, 3.804, 11.232], [0.072, 7.45, 7.865], [1.223, 1.496, 5.416], [10.179, 6.076, 10.017], [0.804, 1.052, 12.343], [8.544, 4.627, 5.385], [2.88, 9.684, 9.803], [0.797, 4.043, 5.409], [2.61, 3.011, 12.494], [3.434, 2.932, 5.701], [6.8, 10.098, 10.072], [5.918, 7.465, 7.178], [4.088, 4.281, 7.8], [10.306, 6.548, 5.407], [3.855, 9.009, 17.448], [8.363, 1.619, 7.751], [0.286, 5.98, 8.545], [0.815, 2.905, 10.585], [2.669, 10.062, 6.251], [7.721, 5.069, 11.948], [9.507, 0.617, 8.373], [7.537, 9.067, 9.006], [5.611, 6.534, 8.471], [2.092, 7.518, 6.237], [8.942, 9.605, 8.478], [4.738, 3.371, 6.603], [8.309, 1.246, 12.009], [9.813, 1.022, 9.909], [7.131, 2.637, 8.14], [1.788, 3.089, 7.663], [9.272, 5.339, 12.287], [5.706, 2.26, 7.374], [6.842, 6.506, 6.241], [6.815, 6.082, 12.884], [4.291, 10.476, 9.774], [0.666, 1.292, 10.717], [5.196, 6.172, 12.632], [5.135, 6.39, 11.004], [4.567, 4.876, 13.451], [2.881, 8.543, 10.965], [4.864, 9.636, 12.165], [1.785, 0.335, 10.063], [1.695, 1.989, 13.363], [0.067, 6.072, 11.595], [1.808, 2.898, 6.025], [3.081, 8.616, 6.885], [2.181, 7.909, 22.486], [2.022, 8.973, 26.611], [3.774, 5.368, 21.062], [5.522, 8.971, 26.607], [7.549, 5.477, 17.533], [0.193, 6.689, 22.473], [2.009, 8.748, 19.284], [3.773, 2.574, 26.173], [2.028, 2.694, 22.738], [3.761, 1.459, 22.48], [5.54, 2.714, 22.687], [9.124, 0.145, 23.002], [3.775, 4.043, 24.782], [7.275, 4.042, 24.791], [7.354, 6.816, 19.109], [2.031, 6.53, 26.555], [1.955, 5.393, 22.941], [0.272, 4.046, 24.794], [7.272, 2.569, 26.177], [7.352, 0.104, 21.17], [5.48, 0.188, 22.924], [9.022, 6.529, 26.562], [3.871, 6.813, 22.473], [0.206, 1.608, 22.511], [0.2, 0.232, 20.912], [7.399, 8.097, 20.777], [4.08, 3.911, 16.348], [2.026, 3.722, 26.603], [7.276, 1.317, 24.591], [5.58, 9.494, 21.198], [3.781, 6.572, 24.597], [0.265, 1.32, 24.596], [3.781, 2.792, 20.837], [5.525, 5.161, 25.079], [0.27, 9.292, 24.797], [7.275, 6.57, 24.6], [5.562, 7.955, 22.614], [3.771, 9.292, 24.79], [9.02, 3.721, 26.611], [5.444, 4.132, 21.217], [2.172, 4.103, 21.294], [3.774, 7.823, 26.184], [1.846, 9.425, 21.197], [0.272, 7.825, 26.19], [9.022, 5.162, 25.087], [4.223, 7.928, 20.508], [5.524, 1.278, 26.543], [7.273, 7.822, 26.187], [3.771, 1.317, 24.591], [9.002, 2.623, 22.504], [7.275, 9.289, 24.792], [5.524, 6.528, 26.556], [9.009, 9.379, 21.433], [0.271, 2.574, 26.181], [2.824, 1.226, 14.216], [5.524, 10.405, 25.074], [0.275, 6.572, 24.605], [9.02, 8.973, 26.615], [2.021, 10.409, 25.08], [5.52, 3.72, 26.604], [7.322, 6.69, 22.466], [3.704, 10.468, 21.08], [8.95, 1.616, 18.992], [9.041, 5.511, 22.882], [2.021, 1.282, 26.548], [9.021, 10.409, 25.08], [7.311, 1.635, 22.48], [2.026, 5.162, 25.081], [6.877, 5.571, 20.705], [9.019, 1.279, 26.554], [5.546, 7.404, 18.21], [5.574, 5.399, 22.938], [0.69, 4.337, 15.498], [0.378, 5.791, 18.769], [0.837, 10.006, 15.353], [3.946, 3.003, 18.261], [2.379, 3.918, 18.855], [1.953, 0.174, 22.94], [0.75, 5.522, 20.71], [10.165, 3.966, 18.451], [0.557, 8.399, 13.952], [5.166, 3.571, 14.772], [9.223, 4.02, 15.462], [8.759, 0.737, 13.855], [6.832, 2.656, 20.549], [10.139, 6.054, 16.723], [3.468, 7.639, 18.731], [6.714, 4.401, 15.272], [6.339, 1.83, 17.712], [0.276, 2.172, 18.979], [0.629, 2.78, 14.271], [8.347, 5.702, 15.88], [5.264, 4.163, 18.982], [0.566, 2.812, 20.722], [0.132, 8.195, 21.089], [0.887, 5.632, 14.25], [9.58, 9.486, 13.337], [0.33, 7.558, 12.165], [9.304, 6.524, 19.357], [7.4, 2.927, 18.724], [5.702, 9.989, 19.204], [7.165, 0.154, 14.442], [6.05, 9.258, 17.547], [7.786, 8.494, 17.963], [2.098, 1.486, 16.939], [2.592, 0.115, 15.817], [4.25, 7.365, 13.163], [8.916, 7.982, 22.851]]}, "structure_after_r2SCAN": {"cell_angstrom": [10.5, 10.5, 32.0], "elements": "O Si O Si O O Si Si O Si O Si O O O O Si O O O O Si Si O O O Si O O O O O Si O O O O Si O O O O Si O O Si Si Si O O O Si O O Si O O O O O O Si Si O O O O O Si Si Si Si O O O O O Hf O Hf O Hf O O O O Hf O O O Hf O O O Hf Hf O O O O O Hf O O O Hf O O O O O Hf Hf Hf Hf Hf Hf O O Hf O O O O Hf Hf O Hf O O Hf O Hf O O O O Hf Hf Hf O O O O Te Te O Te O O O O Te Te O Te O O Te O O Te O Te O O O O O O O Te O O Te O O Te O O", "tags": "110001111000001110101000011001101010100010010100000011001001111111111100121211121111221212211211111221221222122112122122212212122222111122121211111111111111111111111111111111111111", "positions_angstrom": [[2.37, 9.044, 13.389], [7.161, 2.18, 11.342], [5.775, 4.204, 5.646], [0.482, 7.724, 6.289], [7.397, 4.171, 7.656], [3.117, 3.851, 10.041], [5.44, 0.013, 10.901], [3.632, 8.618, 12.42], [7.29, 3.528, 12.253], [7.151, 4.893, 6.209], [1.87, 5.605, 8.525], [2.647, 4.184, 8.535], [4.549, 8.046, 6.547], [10.038, 4.964, 7.521], [7.176, 2.564, 9.765], [7.356, 5.263, 10.366], [6.368, 6.461, 9.905], [0.224, 9.252, 5.745], [7.441, 7.699, 9.882], [6.677, 8.81, 7.66], [5.718, 1.471, 11.549], [1.114, 0.074, 6.198], [10.056, 5.0, 5.89], [2.691, 8.866, 8.45], [0.391, 0.531, 7.566], [1.461, 5.22, 11.612], [2.021, 3.788, 11.209], [0.072, 7.45, 7.865], [1.223, 1.496, 5.416], [10.173, 6.072, 10.009], [0.777, 1.083, 12.361], [8.544, 4.627, 5.385], [2.88, 9.642, 9.828], [0.797, 4.043, 5.409], [2.609, 3.006, 12.476], [3.434, 2.932, 5.701], [6.777, 10.106, 10.044], [5.918, 7.465, 7.178], [4.088, 4.281, 7.8], [10.306, 6.548, 5.407], [3.829, 9.125, 17.409], [8.363, 1.619, 7.751], [0.286, 5.98, 8.545], [0.86, 2.866, 10.54], [2.669, 10.062, 6.251], [7.75, 5.052, 11.928], [9.507, 0.617, 8.373], [7.537, 9.067, 9.006], [5.611, 6.534, 8.471], [2.092, 7.518, 6.237], [8.942, 9.605, 8.478], [4.738, 3.371, 6.603], [8.284, 1.183, 11.999], [9.808, 1.029, 9.905], [7.131, 2.637, 8.14], [1.788, 3.089, 7.663], [9.294, 5.339, 12.273], [5.706, 2.26, 7.374], [6.842, 6.506, 6.241], [6.837, 6.049, 12.869], [4.256, 10.496, 9.801], [0.662, 1.264, 10.73], [5.213, 6.13, 12.635], [5.148, 6.353, 11.006], [4.578, 4.837, 13.428], [2.961, 8.47, 10.953], [4.892, 9.628, 12.166], [1.732, 0.226, 10.123], [1.665, 2.039, 13.372], [0.089, 6.072, 11.584], [1.808, 2.898, 6.025], [3.081, 8.616, 6.885], [2.223, 8.048, 22.347], [2.02, 9.097, 26.492], [3.774, 5.478, 20.971], [5.52, 9.095, 26.488], [7.584, 5.625, 17.469], [0.187, 6.817, 22.367], [2.007, 8.722, 19.22], [3.771, 2.698, 26.055], [2.038, 2.82, 22.594], [3.754, 1.57, 22.352], [5.516, 2.848, 22.558], [9.151, 0.269, 22.877], [3.773, 4.167, 24.664], [7.272, 4.166, 24.673], [7.357, 6.972, 19.003], [2.029, 6.654, 26.437], [1.926, 5.521, 22.812], [0.27, 4.17, 24.676], [7.27, 2.693, 26.059], [7.351, 0.24, 21.071], [5.469, 0.318, 22.8], [9.02, 6.653, 26.444], [3.891, 6.947, 22.371], [0.194, 1.743, 22.402], [0.197, 0.396, 20.744], [7.395, 8.232, 20.673], [3.984, 3.956, 16.278], [2.024, 3.846, 26.484], [7.274, 1.441, 24.473], [5.592, 9.617, 21.08], [3.779, 6.695, 24.478], [0.263, 1.444, 24.478], [3.775, 2.905, 20.665], [5.523, 5.284, 24.961], [0.268, 9.416, 24.679], [7.273, 6.694, 24.482], [5.569, 8.093, 22.517], [3.769, 9.415, 24.672], [9.018, 3.845, 26.492], [5.454, 4.273, 21.099], [2.155, 4.244, 21.168], [3.772, 7.946, 26.065], [1.836, 9.553, 21.072], [0.27, 7.949, 26.072], [9.02, 5.286, 24.968], [4.302, 8.008, 20.367], [5.522, 1.402, 26.424], [7.271, 7.946, 26.069], [3.769, 1.44, 24.473], [8.985, 2.748, 22.406], [7.273, 9.413, 24.674], [5.522, 6.651, 26.438], [9.003, 9.511, 21.323], [0.269, 2.698, 26.062], [2.778, 1.285, 14.247], [5.521, 10.529, 24.955], [0.272, 6.696, 24.487], [9.018, 9.097, 26.496], [2.019, 10.533, 24.961], [5.518, 3.843, 26.485], [7.327, 6.818, 22.357], [3.701, 10.577, 20.952], [8.893, 1.752, 18.86], [9.047, 5.641, 22.75], [2.019, 1.406, 26.429], [9.019, 10.533, 24.962], [7.296, 1.766, 22.373], [2.023, 5.286, 24.962], [6.888, 5.703, 20.577], [9.017, 1.402, 26.436], [5.594, 7.558, 18.038], [5.592, 5.526, 22.813], [0.63, 4.453, 15.424], [0.354, 5.933, 18.648], [0.811, 10.031, 15.253], [3.891, 3.1, 18.277], [2.345, 4.065, 18.787], [1.936, 0.301, 22.805], [0.757, 5.68, 20.559], [10.124, 4.114, 18.362], [0.564, 8.411, 13.9], [5.154, 3.584, 14.812], [9.169, 4.178, 15.304], [8.766, 0.679, 13.83], [6.822, 2.786, 20.405], [10.073, 6.189, 16.562], [3.506, 7.715, 18.622], [6.618, 4.522, 15.352], [6.309, 1.94, 17.576], [0.207, 2.312, 18.907], [0.592, 2.872, 14.229], [8.281, 5.831, 15.778], [5.231, 4.289, 18.861], [0.488, 2.985, 20.627], [0.136, 8.347, 21.023], [0.946, 5.7, 14.163], [9.608, 9.494, 13.228], [0.355, 7.568, 12.119], [9.329, 6.741, 19.246], [7.359, 3.048, 18.58], [5.731, 10.125, 19.091], [7.218, 0.006, 14.414], [6.095, 9.408, 17.445], [7.818, 8.683, 17.881], [2.034, 1.419, 16.95], [2.556, 0.116, 15.793], [4.318, 7.357, 13.179], [8.9, 8.115, 22.741]]}, "run_times": ["melt and quench of 2 cells with the learned potential PET-MAD, 64 runs (180 atoms): 2,871 to 10,060 s each on 4 vCPUs (AMD EPYC, Intel Xeon).", "r²SCAN relaxation, 128 runs (180 atoms): 181 to 1,734 s each on 16 vCPUs (AMD EPYC, Intel Xeon).", "HSE06 single point, 4 runs (180 atoms): 1,315 to 2,470 s each on 16 vCPUs (Intel Xeon)."]}